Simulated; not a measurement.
{"fragment": "N2", "formula": "N2", "face": "CoAl(110)", "about": "Part of a network of reactions for the thermal atomic layer deposition of CoAl on itself. The slab was cut from the crystal at rev-vdW-DF2's lattice (a = 2.839 Å), and is 6.2 Å thick, with its lowest 50% of atoms held and Al and Co outermost. It's the face that NiAl and RhAl have lowest in rev-vdW-DF2, and its surface energy is 5% above that of CoAl's own lowest, (210), at the middle of the film's range of chemical potentials. In rev-vdW-DF2's tests of this slab with Cl, CO and an adatom, a finer k-mesh than the energies' moved an energy of adsorption by up to 0.02 eV (0.8%), a wider cell (where the site was the same) by 0.006 eV (0.3%), and more held layers by 0.04 eV (1.9%), where the percentages are of those energies' mean size. The clean slab has no moment in rev-vdW-DF2, but r²SCAN+rVV10 has a magnetic state that is 41 meV an atom lower, which isn't used.", "method": "Plane-wave PAW DFT. rev-vdW-DF2 made the structures and vibrations, from starts that learned potentials proposed, and r²SCAN+rVV10, optB88-vdW and RPBE are single points on those structures. optB88-vdW is close kin to rev-vdW-DF2, so their agreement shows little, and RPBE has no dispersion, so it binds large fragments too weakly. A star marks what is adsorbed. Each fragment is alone in its cell on a clean face, where a film that grows is crowded and rough. Energies are electronic, with no zero-point energy unless they say so. The slab is Al32Co32, with its lowest 32 atoms held, in a cell of 0.91 nm² by 22.5 Å, with a dipole correction. Its k-mesh is 2×2 shifted for structures and 3×3 shifted for energies, which are extrapolated from a Gaussian smearing of 0.2 eV. Each energy had a search for lower electronic states. rev-vdW-DF2's also tested for a magnet, and the other methods have spin only where it found one. Free molecules and solids were relaxed in rev-vdW-DF2 too, in cells and meshes of their own, and each method has one cutoff for them and the slab. Atoms count as bonded within 1.22 times the sum of their covalent radii plus 0.1 Å, and hollows of different stacking aren't told apart. Wavenumbers are with the slab held still, so by the reduced mass the stretch of a bond to one of its atoms is too low, by up to about half where that atom is much the lighter.", "search": "The learned potential PET-MAD relaxed 40 starts, which were made by docking it at random sites. It then tried 16 changes to the lowest. Another learned potential relaxed 48 more starts. DFT relaxed 3 of the proposed structures.", "known_errors": ["Against 9 binding energies of H, O and small molecules on Ru, Rh and Ir, derived from measurements, the mean absolute error was 0.33 eV (29% of the mean size) in rev-vdW-DF2, 0.49 (43%) in r²SCAN+rVV10, 0.33 (29%) in optB88-vdW and 0.29 (25%) in RPBE. In rev-vdW-DF2, all of them were too strong. RPBE's error is mostly that of NH₃ and two alkanes, which it binds too weakly or not at all. In rev-vdW-DF2, 7 differences between them of over 0.2 eV (0.61 on average) were 25% off, and 100% had the right sign. So rev-vdW-DF2 missed our pass mark (0.2 eV and 25%, with differences under 50% off and 85% right in sign). Trends between faces are barely tested. No measured case had a halogen, a precursor or a large ligand, or was on Mo or a compound.", "A random 75 early fragments were searched again, about three times as hard and from another seed. In rev-vdW-DF2 that found a state over 0.1 eV lower (3% of a mean formation energy) in 6 of them, by at most 0.8 eV. The larger ones among them had had about 50 to 65 starts on PET-MAD, where later ones have 112."], "adsorption_energy_eV": {"reaction": "N2(g) → N2*", "rev-vdW-DF2": -0.94, "r²SCAN+rVV10": -1.07, "optB88-vdW": -0.91, "RPBE": -0.5, "range": "0.57 eV, 67% of their mean size (0.16 eV without RPBE)", "signs": "agree"}, "formation_energy_eV": {"reaction": "2 NH3(g) → N2* + 3 H2(g)", "rev-vdW-DF2": 0.74, "r²SCAN+rVV10": 0.92, "optB88-vdW": 0.64, "RPBE": 1.11, "range": "0.47 eV, 55% of their mean size (0.28 eV without RPBE)", "signs": "agree"}, "desorption": {"about": "Whole, by detailed balance with an ideal gas, assuming that every collision sticks with no barrier, on 15 sites a nm². It may react sooner. The adsorbate's atoms vibrate harmonically on a rigid slab, with imaginary modes and those under 50 cm⁻¹ raised to that, which understates the entropy of what is loosely bound.", "°C": [200, 300, 400], "rev-vdW-DF2_zero_point_change_on_adsorbing_eV": 0.07, "free_energy_of_adsorption_at_10_Pa_eV": {"rev-vdW-DF2": [0.19, 0.42, 0.64], "r²SCAN+rVV10": [0.06, 0.29, 0.51], "optB88-vdW": [0.22, 0.45, 0.67], "RPBE": [0.63, 0.86, 1.08]}, "log10_rate_constant_per_s": {"rev-vdW-DF2": [6.2, 7.8, 8.9], "r²SCAN+rVV10": [4.9, 6.7, 8.0], "optB88-vdW": [6.6, 8.1, 9.1], "RPBE": [10.9, 11.7, 12.2], "range": [6.0, 5.0, 4.2], "range_without_RPBE": [1.7, 1.4, 1.1]}}, "in_rev-vdW-DF2": {"bonded": "N to 1 Co", "bonds_to_the_slab_Å": {"N1–Co(s)": [1.79]}, "own_bonds_Å": {"N1–N2": 1.12}, "bader_charge_e": -0.32, "bader_charges_e": {"N1": -0.34, "N2": 0.02}, "work_function_eV": {"clean": 5.0, "with_it": 5.16}, "d_band_centre_of_the_bonded_atoms_when_clean_eV": -0.72, "largest_move_of_a_slab_atom_Å": 0.2, "wavenumbers_cm-1": "74 79 383 387 391 2118", "poses_and_their_eV_above_it_on_the_structures_mesh": [["N to 1 Co", 0.0], ["N to 1 Al and 2 Co (×2)", 0.41], ["no bond to the slab", 0.84]], "structure_Å": "N1 0.00 0.00 1.78; N2 0.00 0.00 2.90; Co(s) 0.00 0.00 -0.01"}, "run_times": ["a search for a fragment's poses with the learned potential PET-MAD (66 atoms): 184 s on 16 vCPUs (AMD EPYC).", "relaxations with a learned potential, and not DFT (66 atoms): 2 s on one shared H100.", "rev-vdW-DF2 relaxation of a slab, 4 runs (64 to 66 atoms): 17 to 81 s each on 16 vCPUs (AMD EPYC).", "rev-vdW-DF2 single point on a slab, with a search for lower electronic states, 3 runs (64 to 66 atoms): 11 to 317 s each on 16 vCPUs (AMD EPYC).", "r²SCAN+rVV10 single point on a slab, with a search for lower electronic states, 2 runs (64 to 66 atoms): 62 to 136 s each on 16 vCPUs (AMD EPYC).", "optB88-vdW single point on a slab, with a search for lower electronic states, 2 runs (64 to 66 atoms): 23 to 33 s each on 16 vCPUs (AMD EPYC).", "RPBE single point on a slab, with a search for lower electronic states, 2 runs (64 to 66 atoms): 15 to 31 s each on 16 vCPUs (AMD EPYC).", "rev-vdW-DF2 force constants of an adsorbate by finite differences in the DFT code (66 atoms): 138 s on 16 vCPUs (AMD EPYC)."]}